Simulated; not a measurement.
{"formula": "Pd2Ga3", "space_group": "P-3m1", "property": "plasma frequency and Fermi velocity", "method": {"name": "r²SCAN", "program": "The DFT code and BoltzTraP2 26.3.1", "known_error": "In our tests on 28 metals, its plasma frequencies missed the measured ones by 13% in the median and were mostly too high, most of all in the magnets Fe and FeSn, at 1.7 and 2.6 times the measured."}, "notes": ["BoltzTraP2 interpolated the bands from 724 irreducible k-points. The sums over the Fermi surface are at 300 K, without spin–orbit coupling. The plasma frequency is Drude's, unscreened. All electrons are taken to have one mean free path λ, which isn't calculated. Correlations that make electrons heavier are left out."], "structure": {"cell": {"a": 4.254, "c": 5.174}, "sites": [["Pd", "2d", "1/3", "2/3", 0.1513], ["Ga", "1a", 0, 0, 0], ["Ga", "2d", "1/3", "2/3", 0.6387]], "relaxed_in": "r²SCAN", "starting_structure": "a calculated one from the Alexandria database"}, "values": {"plasma_frequency_eV": 5.5, "rms_fermi_velocity_1e5_m_per_s": 8.08, "resistivity_times_mean_free_path_1e-16_ohm_m2": 14.8, "lowest_plasma_frequency_eV": 4.54, "highest_plasma_frequency_eV": 5.92, "resistivity_times_mean_free_path_along_best_axis_1e-16_ohm_m2": 13.1, "resistivity_times_mean_free_path_along_worst_axis_1e-16_ohm_m2": 20.1}, "ground_state": {"method": "r²SCAN", "program": "dft", "energy_above_hull_meV_per_atom": 0, "magnetic_order": "none"}, "notes_on_the_results": {"notes": ["The plasma frequency is 5.92 eV in the ab plane and 4.54 along c, with a root mean square of 5.50. On their own k-mesh, these sums have 0.29 states per eV and atom at the Fermi level.", "The resistivity times λ is 13.1 × 10⁻¹⁶ Ω m² in the ab plane and 20.1 along c, with a harmonic mean of 14.8."]}, "run_times": {"this_property": ["r²SCAN single point with band energies, 4 runs (5 atoms, 486 k-points): from 10 s (bands at 101 k-points) to 20 s (bands at 320 k-points) on 4 vCPUs (AMD EPYC), summing to 63 s.", "r²SCAN single point with band energies (5 atoms, 486 k-points, bands at 724 k-points): 7 s on 16 vCPUs (AMD EPYC).", "BoltzTraP2, band interpolation and Boltzmann transport, 3 runs (5 atoms, 4 bands): from 11 s (101 irreducible k-points) to 14 s (306 irreducible k-points) on 4 vCPUs (AMD EPYC), summing to 37 s.", "Together these used 8.5 vCPU-minutes."]}}